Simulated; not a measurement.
{"formula": "Y5PtAu2", "space_group": "Pbam", "property": "Mössbauer parameters", "of": {"nucleus": "197Au"}, "method": {"name": "r²SCAN", "program": "dft", "known_error": "Those of linear gold(I) were 11 to 38% too small, and those of square-planar gold(III) up to 1.9 mm/s off, most of all where the measured one is near zero."}, "notes": ["Spin–orbit coupling is left out, which can move the gradients at and beside Pt and Au. In our tests it moved some heavy elements' by next to nothing, and Bi's in Bi₂Se₃ by over half.", "Where the asymmetry is near 1, the signs and Vzz's axis say little.", "The line was fitted to shifts from −1.47 to +2.45 mm/s, so one outside that range may be further off."], "values": {"sites": {"Au": {"isomer_shift_mm_per_s": null, "quadrupole_splitting_mm_per_s": -3.4, "Vzz_1e21_V_per_m2": -28.9, "asymmetry": 0.83, "Vzz_axis": "along c"}}}, "structure": {"cell": {"a": 7.128, "b": 11.852, "c": 4.817}, "sites": [["Y", "2a", 0, 0, 0], ["Y", "4g", 0.1566, 0.2913, 0], ["Y", "4h", 0.1781, 0.5909, 0.5], ["Pt", "2c", 0, 0.5, 0], ["Au", "4h", 0.0682, 0.8393, 0.5]], "relaxed_in": "r²SCAN", "starting_structure": "a calculated one from the Alexandria database"}, "ground_state": {"method": "r²SCAN", "program": "dft", "energy_above_hull_meV_per_atom": 41, "magnetic_order": "none"}, "notes_on_the_results": {"notes": ["The parameters are for atoms at rest. Velocities are for the γ ray of 77.3 keV. The splitting has the sign of eQVzz, for the ground level's tabulated quadrupole moment Q of +547 mb (Stone, IAEA, INDC(NDS)-0833, 2021).", "At Au the isomer shift comes out as +6.26 mm/s.", "By Löwdin's projections in the DFT code, Au's d orbitals hold 9.56 electrons, and dxy + dx²−y² − (dxz + dyz)/2 − dz² is +0.02, with z along the axis of Vzz. These counts move charge from anions to cations, so they compare only between sites with like neighbours, and to about 0.03 electron. A positive imbalance makes Vzz more positive, but uneven p orbitals, which aren't counted, often outweigh it.", "The isomer shift is against a source in Pt, from the density at the nucleus by a straight line that is fitted to the measured shifts of 12 sites. It misses those by nearly a fifth of their range, so the shift isn't given as a value."]}, "run_times": {"this_property": ["r²SCAN single point with electric field gradients (16 atoms, 504 k-points): 2.0 min on 4 vCPUs (Intel Xeon).", "r²SCAN single point with electric field gradients on a coarser k-mesh as a check (16 atoms, 210 k-points): 38 s on 4 vCPUs (Intel Xeon).", "r²SCAN single point (16 atoms, 210 k-points): 23 s on 16 vCPUs (Intel Xeon).", "Together these used 17 vCPU-minutes."]}}